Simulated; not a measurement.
{"formula": "Sr5Pb4", "space_group": "Pnma", "property": "relaxed structure and formation energy", "method": {"name": "r²SCAN", "program": "our DFT code", "known_error": "On alloys and other crystals with few anions or none in our tests, it missed measured formation enthalpies by 0.05 eV per atom and volumes by 1.5% on average. Its competing phases and elements may have used any of our builds. Put on one zero, their energies agreed within 0.13 meV per atom in nine of ten, but about one magnetic run in fifty ended in another state."}, "notes": ["The values with spin–orbit coupling rest on a further run, with no atom moved and the spins started along c. All the others leave it out. In our tests on six compounds, our DFT code and VASP differed by 0.01 eV per atom on average in the coupling's effect on the formation energy.", "The hull is built from a list of measured and predicted phases of these elements, in the same method. Most of those were relaxed by a learned potential and then loosely by DFT, which in a few left the potential's cell as it was.", "Without spin–orbit coupling, which lowers free atoms of Tl, Pb, Bi and Po, the cohesive energy is too high.", "The states at the Fermi level are averaged over about 0.1 eV.", "A label such as Sr1 counts that element's sites, in the structure's order.", "The formation energy is relative to fcc Sr (ferromagnetic in r²SCAN, unlike the real metal; the moments lower that metal by about 8 meV per Sr atom) and fcc Pb.", "Our list of phases has no other structure of this formula, so none was compared."], "caution": "Some of these results are doubtful; see the notes after them.", "structure": {"cell": {"a": 8.539, "b": 17.548, "c": 9.039}, "sites": [["Sr", "4c", 0.1515, 0.25, 0.0066], ["Sr", "8d", -0.0156, 0.0954, 0.3179], ["Sr", "8d", 0.1783, 0.621, 0.1704], ["Pb", "4c", 0.0249, 0.25, 0.608], ["Pb", "4c", 0.2679, 0.25, 0.3648], ["Pb", "8d", 0.1607, 0.0415, 0.9732]], "relaxed_in": "r²SCAN", "before_relaxation": {"source": "a calculated one from the Materials Project", "space_group": "Pnma", "cell": {"a": 8.616, "b": 17.708, "c": 9.026}, "sites": [["Sr", "4c", 0.1731, 0.25, 0.0045], ["Sr", "8d", 0.0044, 0.0975, 0.3217], ["Sr", "8d", 0.1574, 0.6236, 0.1764], ["Pb", "4c", 0.0463, 0.25, 0.6073], ["Pb", "4c", 0.2977, 0.25, 0.3637], ["Pb", "8d", 0.1723, 0.0378, 0.9752]]}}, "values": {"formation_energy_eV_per_atom": -0.692, "energy_above_hull_meV_per_atom": 29, "cohesive_energy_eV_per_atom": 2.94, "band_gap_eV": 0.0, "states_at_fermi_level_per_eV_per_atom": 0.7, "unenhanced_sommerfeld_coefficient_mJ_per_K2_per_mol_of_atoms": 1.64, "density_g_per_cm3": 6.21, "volume_Å3_per_atom": 37.62, "magnetic_order": "ferromagnetic", "kind_of_order_is_decided_in_this_method": false, "net_moment_μB_per_formula_unit": 0.87, "formation_energy_with_spin_orbit_eV_per_atom": -0.74, "band_gap_with_spin_orbit_eV": 0.0, "states_at_fermi_level_with_spin_orbit_per_eV_per_atom": 0.85, "dimensions_of_bonding": 3, "is_polar": false, "nearest_neighbours_Å": {"Pb–Pb": 3.02, "Sr–Pb": 3.35}, "neighbours": {"Sr1": "6 Pb at 3.35 to 3.76 Å and 8 Sr at 3.95 to 4.24 Å", "Sr2": "7 Pb at 3.48 to 4.11 Å and 6 Sr at 4.16 to 4.44 Å", "Sr3": "6 Pb at 3.37 to 3.60 Å and 4 Sr at 3.95 to 4.35 Å", "Pb1": "1 Pb at 3.02 Å and 8 Sr at 3.35 to 3.79 Å", "Pb2": "1 Pb at 3.02 Å and 8 Sr at 3.39 to 3.68 Å", "Pb3": "1 Pb at 3.14 Å and 8 Sr at 3.37 to 4.11 Å"}, "lowest_mixture_of_other_formulas": [{"formula": "SrPb", "space_group": "Cmcm", "share_of_atoms": 0.667, "formation_energy_eV_per_atom": -0.723, "structure_is_from": "the Materials Project"}, {"formula": "Sr2Pb", "space_group": "Pnma", "share_of_atoms": 0.333, "formation_energy_eV_per_atom": -0.718, "structure_is_from": "the Materials Project"}], "energy_above_that_mixture_meV_per_atom": 29}, "notes_on_the_results": {"notes": ["DFT reaches this structure both by itself and after a learned potential has taken the relaxation's first steps. No distortion of lower symmetry was looked for, except any that an order of spins or orbitals brings, so the crystal may be unstable against one.", "The relaxed crystal is itself among the listed phases, one from the Materials Project, and the Materials Project or the COD lists a sample in its space group.", "The magnetic order is undecided, since a rougher run with opposed spins, which are slight within the atomic spheres, ended near or below parallel spins and wasn't followed up. DFT often gives a metal weak moments that the real one lacks, so this one's may not be real.", "Spin–orbit coupling's change in the states at the Fermi level is so large that it may come from a sharp peak in the density of states, and is then unreliable."]}, "run_times": {"relaxation_and_ground_state": ["The learned potential PET-MAD, first guess at the structure, which DFT may not use (36 atoms): 10 s on 4 vCPUs (Intel Xeon).", "Our DFT code, r²SCAN single point, 12 runs: from 24 s (36 atoms, 8 k-points, spin-polarised) to 2.0 min (36 atoms, 24 k-points, spin-polarised, light settings) on 16 vCPUs, summing to 14 min.", "Our DFT code, r²SCAN relaxation, 5 runs (36 atoms): from 41 s (64 k-points, 2 steps) to 2.9 min (64 k-points, spin-polarised, 2 steps) on 16 vCPUs, summing to 8.9 min.", "Our DFT code, r²SCAN single point with band energies (36 atoms, 64 k-points, bands at 72 k-points, spin-polarised): 6.4 min on 16 vCPUs (Intel Xeon).", "Our DFT code, r²SCAN single point with density of states (36 atoms, 18 k-points, 144-point k-mesh for the density of states, spin-polarised): 2.4 min on 16 vCPUs (Intel Xeon).", "Our DFT code, r²SCAN+SOC single point with density of states (36 atoms, 18 k-points, 144-point k-mesh for the density of states): 9.3 min on 16 vCPUs (Intel Xeon).", "Together these used 11 vCPU-hours."]}}